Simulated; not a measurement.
{"formula": "AgSbF4", "space_group": "I4_1md", "property": "effective masses", "method": {"name": "r²SCAN without spin–orbit coupling or phonons, as the bare bands' conductivity masses, averaged over each edge's carriers at 300 K", "program": "Our DFT code and BoltzTraP2 26.3.1", "known_error": "In our tests against HSE06 with spin–orbit coupling, r²SCAN's mean masses were 8% off for the electrons of 12 semiconductors and 13% off for the holes of nine, which were mostly too light."}, "notes": ["A carrier's mass is the harmonic mean over directions.", "The distance to the next band is the least at one k-point, among the states within 0.1 eV of the edge.", "Coordinates of k are in the reciprocal axes of the conventional cell.", "The remaining notes are on the crystal's structure and ground state.", "r²SCAN puts Cu's and Ag's filled d levels too high, so such a compound's gap is typically 1 to 2 eV too narrow, and can close."], "structure": {"cell": {"a": 8.465, "c": 6.183}, "sites": [["Ag", "4a", 0, 0, 0], ["Sb", "4a", 0, 0, 0.4408], ["F", "8b", 0, 0.2385, 0.4941], ["F", "8b", 0, 0.3442, 0.928]], "relaxed_in": "r²SCAN", "starting_structure": "a calculated one from the Alexandria database"}, "values": {"electron_mass_mₑ": 1.5, "electron_masses_by_direction_mₑ": {"in the ab plane": 6.7, "along c": 0.59}, "electron_density_of_states_mass_mₑ": 6.6, "effective_density_of_conduction_states_at_300_K_per_cm3": 4.3e+20, "conduction_bottom_at": "near k = (0.21, 0.21, 0.54)", "distance_to_the_next_conduction_band_eV": 0.2, "hole_mass_mₑ": 0.66, "hole_masses_by_direction_mₑ": {"in the ab plane": 0.47, "along c": 3.7}, "hole_density_of_states_mass_mₑ": 0.93, "effective_density_of_valence_states_at_300_K_per_cm3": 2.2e+19, "valence_top_at": "Γ", "distance_to_the_next_valence_band_eV": 1.71}, "ground_state": {"method": "r²SCAN", "program": "our DFT code", "energy_above_hull_meV_per_atom": 102, "magnetic_order": "none"}, "repeats": [{"of": "a calculation of effective masses", "report": ["Carrier masses, on the structure that our DFT code relaxed, by BoltzTraP2 on VASP's bands in r²SCAN without spin–orbit coupling, whose gap is 2.68 eV. They are averaged over the carriers in all of a band edge's valleys at 300 K, with one relaxation time. Below, k is in the reciprocal axes of the conventional cell.", "Electrons, whose edge lies at a point near k = (0.21, 0.21, 0.54): 6.69 mₑ in the ab plane and 0.59 along c, with a harmonic mean of 1.51. Their density-of-states mass, with all bands and valleys, is 6.62 mₑ. At the edge's own wavevector, the next band lies 0.71 eV higher. Among the states within 0.1 eV of the edge, that vertical distance falls to about 0.20 eV.", "Holes, whose edge lies at Γ: 0.47 mₑ in the ab plane and 3.68 along c, with a harmonic mean of 0.66. Their density-of-states mass, with all bands and valleys, is 0.93 mₑ. At the edge's own wavevector, the next band lies 1.81 eV lower. Among the states within 0.1 eV of the edge, that vertical distance falls to about 1.71 eV.", "Each run chooses its own uniform k-mesh, which here has 256 points, so part of any difference from another run may be the mesh's."], "run_times": {"this_calculation": ["BoltzTraP2, band interpolation and Boltzmann transport (12 atoms, 3 bands, 453 irreducible k-points): 16 s on 4 vCPUs (AMD EPYC)."]}}], "run_times": {"this_property": ["Our DFT code, r²SCAN single point with band energies, 3 runs (12 atoms, 45 k-points): from 9 s (bands at 1 k-point) to 13 s (bands at 45 k-points) on 4 vCPUs (AMD EPYC), summing to 34 s.", "Our DFT code, r²SCAN single point with band energies, 4 runs (12 atoms, 45 k-points): from 17 s (bands at 160 k-points) to 28 s (bands at 320 k-points) on 16 vCPUs, summing to 90 s.", "BoltzTraP2, band interpolation and Boltzmann transport (12 atoms, 3 bands, 453 irreducible k-points): 15 s on 4 vCPUs (AMD EPYC).", "Together these used 27 vCPU-minutes."]}}